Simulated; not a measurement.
{"material": "amorphous SiO₂/largely crystalline HfO₂ with an oxide layer of 75% Ce and 25% Sr", "family": "dipole layers between amorphous silica and largely crystalline hafnia", "design": {"dopant": "Sr", "codopant": "Ce", "share": 75}, "added_cations_1e14_per_cm2": {"Ce": 5.44, "Sr": 1.81}, "method": "Learned potentials made this structure. NEP89 quenched the two films, and PET-MAD relaxed them, and then, with every mass set to 25 u, melted the middle of the stack at 5000 K, held it at 3200 K for 4.5 ps, cooled it to 1400 K in 9 ps and then to 100 K, and relaxed it. r²SCAN at 500 eV (PAW, Γ point, dipole correction) then relaxed it for up to 12 steps, towards 0.12 eV/Å. Atoms tagged 0 stayed where the potentials put them, and those tagged 2 moved as one body. The undoped stacks' and crystalline oxides' values were calculated beforehand in the DFT code, with the same PAW files. A threshold shift is the vacuum step of a blank, which is the same stack with a layer of HfO₂, less this stack's.", "check_against_measurements": "This method missed its check: for six elements, differences between mean shifts were 0.32 V off, where 0.25 was allowed and predicting no change gives 0.44. That supports a large change's direction, and not its size. The other quantities are unchecked. No measured shift was compared for Ce. Measured with Sr alone, in other stacks: the most negative of five caps of unknown dose (Kirsch et al., Applied Physics Letters, 2008), whose shifts were 0.25 to 0.6 V in size (Sivasubramani et al., VLSI Symposium 2007).", "limits": "There is no silicon channel, gate metal or fixed charge, and the layer was put at the interface by hand. The potentials have no explicit long-range electrostatics. PET-MAD's energies favour large dipoles more than r²SCAN's do, so it probably exaggerates differences between layers. The slab's free faces can set its gap. The melt's height is fixed by an assumed volume for each oxide, which the added thickness mostly repeats.", "note": "This is one small glass. Its step scatters from glass to glass by 0.6 to 1.2 V, depending on the layer, so only the mean of many is a prediction. A state's shares are as the DFT code divides it among the atoms, and another division would give other shares.", "zero_of_the_shifts": "The blank only adds HfO₂ to HfO₂, which should shift nothing, yet its vacuum step lies 0.26 ± 0.05 V from that of the stack with no layer, for an unknown cause. So the zero of these shifts is unsure by about that much, and those from the blank were mostly more negative than the measured ones.", "threshold_shift_of_all_cells_V": {"mean": -0.599, "standard_error": 0.063, "cells": 122, "mean_from_the_stack_with_no_layer": -0.347}, "r2SCAN": {"vacuum_step_hafnia_less_silica_eV": -1.319, "slab_gap_eV": 1.268, "highest_filled_state_shares": {"Si": 0.0, "O": 0.93, "Hf": 0.06, "Ce": 0.01, "Sr": 0.0}, "lowest_empty_state_shares": {"Si": 0.0, "O": 0.04, "Hf": 0.0, "Ce": 0.96, "Sr": 0.0}, "threshold_shift_V": 0.052, "largest_force_left_eV_per_angstrom": 0.602, "dopants": {"Ce": {"effective_coordination_number": 5.28, "oxygen_bond_angstrom": 2.261, "share_of_its_oxygens_on_Si": 0.46, "share_of_its_oxygens_on_Hf": 0.5}, "Sr": {"effective_coordination_number": 5.5, "oxygen_bond_angstrom": 2.527, "share_of_its_oxygens_on_Si": 0.73, "share_of_its_oxygens_on_Hf": 0.45}}, "Si_O_Si_bridges": 38, "oxygens_on_one_Si": 20, "O_O_bonds": 0}, "structure_from_the_learned_potentials": {"cell_angstrom": [10.5, 10.5, 29.0], "elements": "Si O Si O O O O O O Si O O Si O O O Si O O O Si O O O Si O O O O O Si O Si Si Si Si Si Si O O O O O Si Si O O O Si O O Si O Si Si O O Si O Si O O O O Si O O O O O Si O O O O Hf O O O O Hf O O Hf O Hf Hf O O O O O Hf O Hf O Hf O Hf Hf Hf O Hf O Hf O Hf O Hf O O Hf O O Hf O Hf O O O O O O Hf Hf Hf Hf O O O O Hf O O O O O O O O O Hf O O Ce Ce O O Ce O O Sr Ce O O O O Ce Sr O O O O O O Ce", "tags": "1101011001111011100000001111101011110001110010010010100110011011100100011222211212221212111121121112121222112221121122111211122112222222111122121111111111111111111111", "positions_angstrom": [[10.009, 2.916, 10.484], [6.072, 1.405, 12.47], [9.562, 9.841, 6.359], [7.888, 9.318, 12.89], [8.583, 8.67, 5.751], [9.706, 4.418, 10.991], [10.287, 2.096, 11.94], [3.155, 3.699, 7.914], [9.185, 4.072, 5.654], [2.981, 6.555, 10.817], [1.624, 0.536, 11.057], [3.556, 10.327, 12.722], [6.565, 8.135, 9.407], [2.905, 9.26, 7.646], [5.091, 8.528, 8.88], [6.147, 2.872, 10.204], [3.596, 9.061, 9.105], [1.441, 1.63, 7.35], [7.373, 2.01, 5.833], [2.531, 6.176, 7.364], [7.741, 3.559, 6.285], [5.068, 5.57, 7.644], [2.299, 7.861, 5.423], [6.284, 1.317, 8.105], [3.209, 0.569, 11.309], [0.906, 2.9, 9.57], [7.423, 9.201, 10.279], [3.791, 2.097, 11.308], [5.056, 9.899, 17.762], [8.574, 0.166, 7.376], [4.621, 10.365, 16.254], [7.752, 3.458, 7.941], [0.292, 0.518, 11.963], [7.213, 2.414, 9.073], [5.342, 2.596, 11.607], [7.419, 5.655, 14.275], [7.122, 0.737, 6.848], [2.515, 6.272, 5.746], [0.587, 4.054, 7.369], [3.789, 10.415, 9.944], [6.013, 4.32, 17.989], [3.472, 5.453, 9.754], [2.121, 0.061, 5.445], [1.067, 1.28, 5.781], [5.75, 6.902, 11.844], [4.037, 5.784, 5.269], [10.129, 0.573, 5.446], [2.819, 7.986, 10.085], [3.575, 5.255, 8.198], [0.416, 9.106, 6.87], [4.186, 6.378, 11.942], [7.108, 8.424, 6.45], [5.454, 8.453, 12.128], [5.492, 5.781, 6.083], [1.964, 9.177, 6.32], [7.497, 9.781, 19.716], [5.907, 0.632, 15.56], [1.657, 3.068, 8.086], [7.347, 8.009, 8.009], [0.583, 2.822, 19.142], [6.367, 6.796, 10.34], [6.373, 9.893, 6.29], [1.695, 5.983, 11.567], [0.668, 4.392, 19.501], [8.563, 9.054, 11.448], [0.985, 2.749, 5.072], [1.237, 5.369, 5.198], [8.673, 2.173, 9.833], [6.233, 7.219, 5.817], [6.572, 4.59, 5.757], [0.334, 4.105, 5.769], [1.826, 4.495, 16.896], [3.889, 4.729, 19.202], [2.331, 8.32, 22.108], [0.568, 3.386, 23.923], [4.08, 7.206, 22.395], [5.826, 5.8, 21.909], [1.071, 8.566, 16.14], [4.09, 1.689, 20.175], [7.584, 0.579, 23.86], [5.891, 0.471, 19.688], [4.076, 3.39, 23.921], [0.574, 0.577, 23.866], [4.074, 1.955, 22.396], [0.32, 4.674, 14.195], [0.58, 7.203, 22.401], [9.228, 5.951, 19.703], [7.572, 3.389, 23.919], [0.802, 1.837, 20.404], [9.488, 10.391, 17.651], [1.781, 2.074, 18.285], [6.283, 5.576, 15.444], [9.322, 4.539, 23.496], [9.245, 7.582, 11.415], [5.851, 5.558, 19.713], [2.318, 0.543, 21.911], [7.702, 3.3, 18.364], [8.456, 1.113, 14.553], [9.438, 2.84, 14.677], [2.322, 4.538, 23.496], [2.478, 0.496, 19.838], [5.824, 3.071, 22.101], [0.407, 8.974, 18.034], [4.072, 5.83, 23.862], [0.57, 1.953, 22.394], [4.086, 8.638, 23.923], [9.074, 0.444, 19.737], [0.547, 6.892, 20.278], [5.825, 4.54, 23.49], [7.58, 8.639, 23.921], [5.83, 8.323, 22.1], [3.996, 8.331, 18.727], [3.84, 3.508, 15.502], [9.323, 5.799, 21.916], [2.274, 5.749, 19.783], [7.528, 6.948, 20.123], [9.333, 9.791, 23.492], [9.333, 8.321, 22.108], [2.537, 6.925, 18.148], [0.918, 7.342, 13.827], [7.486, 1.814, 20.289], [0.585, 8.636, 23.928], [4.311, 9.136, 15.225], [2.264, 2.535, 16.343], [7.925, 0.496, 16.399], [7.575, 1.955, 22.39], [5.833, 9.788, 23.491], [2.955, 6.272, 15.279], [4.198, 9.694, 20.161], [5.827, 0.546, 21.909], [7.571, 5.831, 23.868], [7.58, 7.206, 22.396], [4.077, 0.579, 23.865], [2.321, 3.067, 22.111], [9.328, 0.546, 21.905], [2.316, 5.795, 21.913], [2.386, 9.58, 18.359], [6.791, 6.293, 12.913], [4.058, 6.99, 20.313], [8.379, 2.824, 16.36], [0.574, 5.828, 23.873], [2.331, 9.788, 23.497], [7.619, 4.466, 20.038], [9.322, 3.073, 22.103], [4.089, 5.315, 16.835], [7.653, 7.083, 16.946], [3.3, 0.798, 16.206], [0.675, 10.426, 13.416], [0.824, 6.192, 15.749], [6.884, 1.372, 17.955], [8.684, 5.164, 17.86], [3.027, 4.57, 13.27], [2.108, 9.144, 14.333], [9.643, 7.429, 18.089], [8.639, 6.531, 14.924], [8.07, 4.209, 13.871], [9.585, 2.384, 18.74], [5.97, 9.972, 13.407], [6.074, 2.935, 14.698], [5.195, 3.826, 12.607], [9.699, 10.156, 11.167], [0.354, 9.921, 19.832], [5.483, 6.941, 18.083], [7.521, 8.997, 16.243], [0.724, 2.198, 15.268], [10.142, 5.978, 12.396]]}, "structure_after_r2SCAN": {"cell_angstrom": [10.5, 10.5, 29.0], "elements": "Si O Si O O O O O O Si O O Si O O O Si O O O Si O O O Si O O O O O Si O Si Si Si Si Si Si O O O O O Si Si O O O Si O O Si O Si Si O O Si O Si O O O O Si O O O O O Si O O O O Hf O O O O Hf O O Hf O Hf Hf O O O O O Hf O Hf O Hf O Hf Hf Hf O Hf O Hf O Hf O Hf O O Hf O O Hf O Hf O O O O O O Hf Hf Hf Hf O O O O Hf O O O O O O O O O Hf O O Ce Ce O O Ce O O Sr Ce O O O O Ce Sr O O O O O O Ce", "tags": "1101011001111011100000001111101011110001110010010010100110011011100100011222211212221212111121121112121222112221121122111211122112222222111122121111111111111111111111", "positions_angstrom": [[9.964, 3.017, 10.433], [6.117, 1.515, 12.383], [9.562, 9.841, 6.359], [8.06, 9.243, 12.724], [8.583, 8.67, 5.751], [9.656, 4.528, 10.857], [10.241, 2.286, 11.964], [3.155, 3.699, 7.914], [9.185, 4.072, 5.654], [3.007, 6.656, 10.768], [1.596, 0.776, 11.03], [3.503, 10.437, 12.657], [6.548, 8.324, 9.356], [2.905, 9.26, 7.646], [5.127, 8.783, 8.784], [6.122, 2.952, 10.123], [3.615, 9.193, 9.077], [1.441, 1.63, 7.35], [7.373, 2.01, 5.833], [2.531, 6.176, 7.364], [7.741, 3.559, 6.285], [5.068, 5.57, 7.644], [2.299, 7.861, 5.423], [6.284, 1.317, 8.105], [3.178, 0.697, 11.271], [0.894, 2.952, 9.572], [7.358, 9.464, 10.191], [3.791, 2.219, 11.293], [5.152, 10.446, 17.576], [8.574, 0.166, 7.376], [4.688, 10.879, 16.07], [7.752, 3.458, 7.941], [0.277, 0.697, 11.943], [7.202, 2.422, 9.053], [5.369, 2.694, 11.541], [7.446, 5.917, 14.106], [7.122, 0.737, 6.848], [2.515, 6.272, 5.746], [0.587, 4.054, 7.369], [3.721, 10.568, 9.887], [6.038, 4.817, 17.68], [3.501, 5.497, 9.757], [2.121, 0.061, 5.445], [1.067, 1.28, 5.781], [5.704, 7.106, 11.815], [4.037, 5.784, 5.269], [10.129, 0.573, 5.446], [2.899, 8.09, 10.06], [3.575, 5.255, 8.198], [0.416, 9.106, 6.87], [4.172, 6.509, 11.93], [7.108, 8.424, 6.45], [5.422, 8.616, 12.25], [5.492, 5.781, 6.083], [1.964, 9.177, 6.32], [7.505, 10.308, 19.548], [6.007, 1.0, 15.313], [1.657, 3.068, 8.086], [7.347, 8.009, 8.009], [0.579, 3.367, 18.795], [6.259, 7.029, 10.296], [6.373, 9.893, 6.29], [1.68, 6.106, 11.452], [0.64, 4.944, 19.175], [8.63, 9.209, 11.205], [0.985, 2.749, 5.072], [1.237, 5.369, 5.198], [8.651, 2.205, 9.843], [6.233, 7.219, 5.817], [6.572, 4.59, 5.757], [0.334, 4.105, 5.769], [1.737, 5.01, 16.537], [3.801, 5.299, 18.69], [2.336, 8.933, 21.745], [0.573, 4.0, 23.56], [4.085, 7.82, 22.032], [5.83, 6.413, 21.546], [0.952, 8.878, 15.931], [4.108, 2.25, 19.81], [7.589, 1.193, 23.497], [5.907, 0.995, 19.384], [4.081, 4.004, 23.559], [0.579, 1.191, 23.503], [4.078, 2.569, 22.034], [0.194, 4.95, 13.858], [0.585, 7.817, 22.039], [9.24, 6.374, 19.304], [7.577, 4.003, 23.556], [0.821, 2.406, 20.059], [9.471, 10.647, 17.432], [1.793, 2.644, 17.953], [6.252, 5.971, 15.204], [9.327, 5.152, 23.133], [9.314, 7.774, 10.836], [5.85, 6.069, 19.322], [2.323, 1.156, 21.548], [7.713, 3.756, 18.045], [8.548, 1.265, 14.242], [9.472, 3.045, 14.265], [2.327, 5.152, 23.134], [2.488, 1.068, 19.481], [5.829, 3.684, 21.738], [0.538, 9.2, 17.953], [4.077, 6.444, 23.5], [0.575, 2.566, 22.031], [4.091, 9.252, 23.56], [9.101, 0.937, 19.397], [0.528, 7.545, 19.831], [5.83, 5.154, 23.128], [7.584, 9.252, 23.558], [5.835, 8.936, 21.737], [3.985, 8.894, 18.403], [3.748, 4.112, 15.123], [9.328, 6.412, 21.553], [2.277, 6.304, 19.454], [7.496, 7.431, 19.439], [9.338, 10.405, 23.129], [9.338, 8.934, 21.745], [2.411, 7.569, 17.891], [0.678, 7.609, 13.577], [7.505, 2.377, 19.932], [0.59, 9.249, 23.566], [4.268, 9.554, 15.25], [2.268, 3.06, 16.028], [8.035, 0.868, 16.149], [7.58, 2.568, 22.027], [5.838, 10.402, 23.129], [2.796, 6.995, 15.052], [4.15, 10.218, 19.867], [5.832, 1.16, 21.546], [7.576, 6.445, 23.506], [7.585, 7.819, 22.033], [4.081, 1.193, 23.502], [2.326, 3.68, 21.748], [9.333, 1.159, 21.542], [2.321, 6.408, 21.55], [2.407, 10.167, 17.972], [6.901, 6.495, 12.7], [4.065, 7.5, 19.946], [8.461, 3.054, 16.009], [0.579, 6.441, 23.51], [2.336, 10.402, 23.134], [7.636, 4.987, 19.718], [9.327, 3.687, 21.74], [3.998, 5.935, 16.411], [7.604, 7.538, 16.704], [3.544, 1.5, 16.03], [0.68, 10.57, 13.357], [0.54, 6.556, 15.473], [6.969, 1.796, 17.664], [8.773, 5.492, 17.489], [2.84, 4.378, 12.79], [2.179, 9.222, 14.157], [9.628, 7.754, 17.658], [8.658, 6.799, 14.743], [8.013, 4.445, 13.719], [9.613, 2.858, 18.38], [6.272, 10.118, 13.405], [5.98, 3.303, 14.63], [5.184, 3.968, 12.471], [9.707, 10.396, 11.052], [0.421, 10.447, 19.551], [5.404, 7.467, 17.676], [7.459, 9.378, 15.771], [0.836, 2.582, 14.859], [10.046, 6.259, 12.117]]}, "run_times": ["melt and quench of 2 cells with the learned potential PET-MAD, 64 runs (166 atoms): 2,033 to 5,588 s each on 4 vCPUs (AMD EPYC, Intel Xeon).", "r²SCAN relaxation, 128 runs (166 atoms): 487 to 14,001 s each on 16 vCPUs (AMD EPYC, Intel Xeon).", "HSE06 single point, 4 runs (166 atoms): 531 to 1,068 s each on 16 vCPUs (AMD EPYC, Intel Xeon)."]}